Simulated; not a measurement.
{"formula": "Fe6CoSi", "space_group": "P4/mmm", "property": "surface energy and work function", "of": {"face": "(1 0 0)", "terminations": ["Fe3Si, with Fe3Co at 1.99 Å beneath it as cut", "Fe3Co, with Fe3Si at 1.99 Å beneath it as cut"]}, "method": {"name": "r²SCAN on a slab", "program": "dft", "known_error": "In our r²SCAN tests on four faces of Fe and Ni, work functions were 0.25 to 1.0 eV too low, and Fe's mean surface energy matched measurement; other magnets' are untested."}, "notes": ["The slab was started in the crystal's magnetic order, and no other was tried at the face.", "The surface stress is rough: in our test on one face of a metal, it went from 0.8 to 1.9 N/m with the mesh and the thickness.", "The moments are sizes, for each element's outermost atoms, however deep those lie. Each is within a sphere whose radius is about 0.4 of its atom's shortest bond, so a change in that bond at the face changes the value by that alone.", "The slab's two sides differ, so its energy and stress are their means, and any pair of numbers is in the order of the terminations.", "The slab is bare and stoichiometric. A learned potential (PET-OMat) chose its cut and starting positions, from which r²SCAN relaxed it, with its middle held. A reconstruction may have been missed, and no other thickness was tried.", "The remaining notes are on the crystal's structure and ground state.", "r²SCAN puts the magnetic metals Cr, Fe and Co too low in energy beside many of their compounds, so one that has been made can seem unstable, most of all where that element is among its competing phases.", "r²SCAN can give a metal moments that are too large, or that the real one lacks, and can choose the wrong order."], "structure": {"cell": {"a": 3.972, "c": 5.785}, "sites": [["Fe", "1a", 0, 0, 0], ["Fe", "1d", 0.5, 0.5, 0.5], ["Fe", "4i", 0, 0.5, 0.2549], ["Co", "1b", 0, 0, 0.5], ["Si", "1c", 0.5, 0.5, 0]], "relaxed_in": "r²SCAN", "starting_structure": "a calculated one from the Open Quantum Materials Database", "slab": {"atoms": 24, "thickness_A": 11.9, "surface_cell": {"a": 3.97, "b": 5.79, "gamma": 90.0}}}, "values": {"mean_surface_energy_J_per_m2": 2.37, "work_function_eV": [4.61, 4.98], "mean_tensile_surface_stress_averaged_over_directions_N_per_m": 2.2, "outer_atoms_move_out_from_slab_middle_A": [{"Fe": 0.0, "Si": -0.04}, {"Fe": {"least": -0.09, "greatest": 0.06}, "Co": -0.07}], "moment_within_spheres_of_topmost_atoms_μB": [{"Fe": 2.81, "Co": 2.01}, {"Fe": 2.95, "Co": 2.0}], "their_moment_within_spheres_in_the_crystal_μB": [{"Fe": 2.62, "Co": 2.02}, {"Fe": 2.65, "Co": 2.02}]}, "ground_state": {"method": "r²SCAN", "program": "dft", "energy_above_hull_meV_per_atom": 29, "magnetic_order": "ferromagnetic"}, "notes_on_the_results": {"notes": ["The cut breaks 34.8 Fe–Fe (2.44 to 2.81 Å), 17.4 Fe–Co (2.44 to 2.81 Å) and 17.4 Fe–Si (2.47 to 2.81 Å) bonds per nm², for the two new faces together."]}, "run_times": {"this_property": ["The learned potential PET-OMat, first guess at the structure, which DFT may not use (8 atoms): 7 s on 4 vCPUs (Intel Xeon).", "The learned potential PET-OMat, screening and relaxations of candidate slabs, 4 runs (at most 96 atoms): from 24 s (1 face) to 3.4 min (13 faces) on 16 vCPUs, summing to 5.1 min.", "r²SCAN relaxation in a fixed cell (24 atoms, 70 k-points, spin-polarised, cell with vacuum, 4 steps): 7.2 min on 4 vCPUs (Intel Xeon Platinum 8488C).", "r²SCAN relaxation in a fixed cell, 4 runs (spin-polarised, cell with vacuum): from 36 s (16 atoms, 100 k-points, 4 steps) to 6.8 min (64 atoms, 30 k-points, 5 steps) on 16 vCPUs, summing to 15 min.", "r²SCAN single point (24 atoms, 140 k-points, spin-polarised, cell with vacuum): 6 s on one H100 GPU.", "r²SCAN single point, 6 runs (spin-polarised): from 46 s (16 atoms, 196 k-points, cell with vacuum) to 7.6 min (64 atoms, 56 k-points, cell with vacuum) on 16 vCPUs, summing to 18 min.", "r²SCAN single point, 2 runs (8 atoms, spin-polarised): 36 s (2,352 k-points) and 2.0 min (2,380 k-points) on 4 vCPUs.", "Together these used 11 vCPU-hours and 6 s of an H100.", "These runs were for 5 cuts of its faces together."]}}